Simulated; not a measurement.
{"formula": "LaCo2Ru", "space_group": "R-3m", "property": "altermagnetism and spin splitting", "method": {"name": "r²SCAN", "program": "dft", "known_error": "Its classing of a given order agreed with a second analysis for all 137 antiferromagnets in our tests, so it is as sure as the calculated order and structure."}, "notes": ["The remaining notes are on the crystal's structure and ground state.", "r²SCAN puts the magnetic metals Cr, Fe and Co too low in energy beside many of their compounds, so one that has been made can seem unstable, most of all where that element is among its competing phases.", "r²SCAN can give a metal moments that are too large, or that the real one lacks, and can choose the wrong order."], "values": {"is_altermagnet": false, "largest_spin_moment_within_a_sphere_μB": 1.57}, "structure": {"cell": {"a": 4.18, "c": 15.049}, "sites": [["La", "3a", 0, 0, 0], ["Co", "6c", 0, 0, 0.1873], ["Ru", "3b", 0, 0, 0.5]], "relaxed_in": "r²SCAN", "starting_structure": "a calculated one from the Alexandria database"}, "ground_state": {"method": "r²SCAN", "program": "dft", "energy_above_hull_meV_per_atom": 103, "magnetic_order": "antiferromagnetic"}, "notes_on_the_results": {"notes": ["In the calculated order, spins are parallel out to 4.87 Å, and opposed in all of the Co–Co pairs at 5.01 Å and in all at 5.57 Å. The real crystal's pattern can be another.", "It isn't an altermagnet, since a translation takes one spin's atoms to the other's, which makes the two spins' bands the same at every k-point. None of the orders that were searched is one."]}}